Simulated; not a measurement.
{"formula": "Ta4Ir", "space_group": "I4/m", "property": "relaxed structure and formation energy", "method": {"name": "r²SCAN", "program": "our DFT code", "known_error": "On alloys and other crystals with few anions or none in our tests, it missed measured formation enthalpies by 0.05 eV per atom and volumes by 1.5% on average. Its competing phases and elements may have used any of our builds. Put on one zero, their energies agreed within 0.13 meV per atom in nine of ten, but about one magnetic run in fifty ended in another state."}, "notes": ["A learned potential took the relaxation's first steps, and DFT finished it. No distortion of lower symmetry was looked for, except any that an order of spins or orbitals brings, so the crystal may be unstable against one.", "The values with spin–orbit coupling rest on a further run, with no atom moved. All the others leave it out. In our tests on six compounds, our DFT code and VASP differed by 0.01 eV per atom on average in the coupling's effect on the formation energy.", "The hull is built from a list of measured and predicted phases of these elements, in the same method. Most of those were relaxed by a learned potential and then loosely by DFT, which in a few left the potential's cell as it was.", "In our tests the cohesive energies of 22 transition metals missed by 0.4 eV per atom on average, and a compound carries its elements' errors in proportion.", "The states at the Fermi level are averaged over about 0.1 eV.", "The formation energy is relative to bcc Ta and fcc Ir.", "Our list of phases has no other structure of this formula, so none was compared."], "values": {"formation_energy_eV_per_atom": -0.341, "energy_above_hull_meV_per_atom": 94, "cohesive_energy_eV_per_atom": 8.13, "band_gap_eV": 0.0, "states_at_fermi_level_per_eV_per_atom": 0.55, "unenhanced_sommerfeld_coefficient_mJ_per_K2_per_mol_of_atoms": 1.29, "density_g_per_cm3": 17.79, "volume_Å3_per_atom": 17.1, "magnetic_order": "none", "formation_energy_with_spin_orbit_eV_per_atom": -0.354, "band_gap_with_spin_orbit_eV": 0.0, "states_at_fermi_level_with_spin_orbit_per_eV_per_atom": 0.52, "dimensions_of_bonding": 3, "is_polar": false, "nearest_neighbours_Å": {"Ta–Ir": 2.8}, "neighbours": {"Ta": "3 Ir (2 at 2.80 and 1 at 3.22 Å) and 11 Ta (6 at 2.81 to 2.83 and 5 at 3.18 to 3.32 Å)", "Ir": "12 Ta (8 at 2.80 and 4 at 3.22 Å)"}, "shortest_distances_of_other_pairs_Å": {"Ir–Ir": 3.32}, "lowest_mixture_of_other_formulas": [{"formula": "Ta3Ir", "space_group": "Pm-3n", "share_of_atoms": 0.8, "formation_energy_eV_per_atom": -0.542, "structure_is_by_analogy": true}, {"formula": "Ta", "space_group": "P-42_1m", "share_of_atoms": 0.2, "formation_energy_eV_per_atom": -0.01, "lies_below_the_elements_reference": true, "structure_is_from": "the Materials Project"}], "energy_above_that_mixture_meV_per_atom": 94}, "structure": {"cell": {"a": 7.172, "c": 3.325}, "sites": [["Ta", "8h", 0.2022, 0.4009, 0], ["Ir", "2a", 0, 0, 0]], "relaxed_in": "r²SCAN", "before_relaxation": {"source": "a calculated one from the Alexandria database", "space_group": "I4/m", "cell": {"a": 7.21, "c": 3.34}, "sites": [["Ta", "8h", 0.2019, 0.4009, 0], ["Ir", "2a", 0, 0, 0]]}}, "notes_on_the_results": {"notes": ["No lower state came from starting with parallel or opposed spins."]}, "run_times": {"relaxation_and_ground_state": ["The learned potential PET-MAD, first guess at the structure, which DFT may not use (5 atoms): 14 s on 4 vCPUs (AMD EPYC).", "Our DFT code, r²SCAN single point, 8 runs: from 4 s (5 atoms, 384 k-points, light settings) to 23 s (10 atoms, 192 k-points, spin-polarised, light settings) on 4 vCPUs, summing to 79 s.", "Our DFT code, r²SCAN single point, 2 runs (10 atoms, 192 k-points, spin-polarised, light settings): 7 s each on 16 vCPUs (AMD EPYC).", "Our DFT code, r²SCAN relaxation, 2 runs (5 atoms): 7 s (648 k-points, 6 steps) and 9 s (1,029 k-points, 4 steps) on 16 vCPUs (Intel Xeon).", "Our DFT code, r²SCAN single point with band energies (5 atoms, 648 k-points, bands at 317 k-points): 8 s on 4 vCPUs (AMD EPYC).", "Our DFT code, r²SCAN single point with density of states (5 atoms, 192 k-points, 1,536-point k-mesh for the density of states): 25 s on 4 vCPUs (Intel Xeon).", "Our DFT code, r²SCAN+SOC single point with density of states (5 atoms, 192 k-points, 1,536-point k-mesh for the density of states): 14 s on 16 vCPUs (Intel Xeon).", "Together these used 20 vCPU-minutes."]}}